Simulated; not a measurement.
{"step": "Hf(NH2)Cl3* → Hf(NH)Cl3* + H*", "face": "HfN(100)", "about": "Part of a network of reactions for the thermal atomic layer deposition of HfN on itself. The slab was cut from the crystal at rev-vdW-DF2's lattice (a = 4.529 Å), and is 6.9 Å thick, with its lowest 50% of atoms held and Hf and N outermost. In rev-vdW-DF2 it had the lowest surface energy of 6 endings with the film's own formula, of 6 low-index faces that aren't polar, each in its smallest cell. In rev-vdW-DF2's tests of this slab with Cl, CO and an adatom, a finer k-mesh than the energies' moved an energy of adsorption by up to 0.02 eV (1.1%), a wider cell (where the site was the same) by 0.01 eV (0.6%), and more held layers by 0.07 eV (3.0%), where the percentages are of those energies' mean size. Its low work function can bring the program's warning of density in the vacuum, but 7.5 Å more vacuum moved the energies of NH₃, NH₂ and Br by at most 0.001 eV (0.1% of their binding). Vibrations are taken on a rigid slab, so by the reduced mass the stretch of a bond to one of its N, other than H's, can be a quarter or more too low.", "method": "Plane-wave PAW DFT in our DFT code. rev-vdW-DF2 made the structures and vibrations, from starts that learned potentials proposed, and r²SCAN+rVV10, optB88-vdW and RPBE are single points on those structures. optB88-vdW is close kin to rev-vdW-DF2, so their agreement shows little, and RPBE has no dispersion, so it binds large fragments too weakly. A star marks what is adsorbed. Each fragment is alone in its cell on a clean face, where a film that grows is crowded and rough. Energies are electronic, with no zero-point energy unless they say so. The slab is Hf40N40, with its lowest 40 atoms held, in a cell of 1.03 nm² by 25 Å, with a dipole correction. Its k-mesh is 2×2 shifted for structures and 3×3 for energies, which are extrapolated from a Gaussian smearing of 0.2 eV. Each energy had a search for lower electronic states. rev-vdW-DF2's also tested for a magnet, and the other methods have spin only where it found one. Wavenumbers are with the slab held still, so by the reduced mass the stretch of a bond to one of its atoms is too low, by up to about half where that atom is much the lighter. Reactants and products are each at their lowest found, and apart, from runs that aren't among those timed here. Atoms count as bonded within 1.22 times the sum of their covalent radii plus 0.1 Å, and hollows of different stacking aren't told apart.", "search": "The learned potential PET-MAD began 18 scans and 40 guesses with the bonds half made, and refined the lowest, which it also tried at 24 other places. Another learned potential climbed from 32 copies of the lowest tops. DFT tried 2 of the lowest paths, and a lower one may exist. Moves between sites and conformers are taken to be faster than the step. One calculator jumped between all these structures, which is the likely cause of any warning on its trajectory's energy.", "known_errors": ["Against 15 barriers of small molecules on Ru, Rh, Ir and NiAl, derived from measurements (three are those of functionals that match molecular beams, one of them RPBE), the mean absolute error was 0.41 eV (46% of the mean size) in rev-vdW-DF2, 0.50 (55%) in r²SCAN+rVV10, 0.35 (39%) in optB88-vdW and 0.16 (18%) in RPBE. On average rev-vdW-DF2 put the 7 from the gas 0.56 eV (77%) too low, the 5 splittings on the surface 0.29 eV (31%) too low and the 3 recombinations 0.28 eV (22%) too high. In rev-vdW-DF2, 29 differences between them of over 0.2 eV (0.87 on average) were 58% off, and 86% had the right sign. So rev-vdW-DF2 missed our pass mark (0.2 eV and 25%, with differences under 50% off and 85% right in sign). RPBE met it. Trends between faces are barely tested. No measured case had a halogen, a precursor or a large ligand, or was on Mo or a silicide.", "In all 26 whole reactions that were checked against tabulated enthalpies (of metal halides, carbonyls and RuO₄), all four methods put the way from the gaseous precursor to the film too far uphill, by a mean 1.6 to 1.9 eV a molecule (47% to 57% of the mean size). Their spread doesn't show this error, and how it's shared among the steps is unknown.", "A random 162 steps were searched again on PET-MAD alone, about three times as hard and from another seed. In rev-vdW-DF2 its top was over 0.1 eV lower (about 14% of a typical barrier) in 24, and that much higher in 11. Only 10 of the lower ones were converged saddles that lead to the products, and those were at most 0.5 eV lower.", "As a test of the program alone, VASP made r²SCAN+rVV10 single points on the same structures for 1099 steps of smaller fragments without spin. Its barriers differed from our DFT code's by a mean 0.004 eV (0.6% of their mean size), and by at most 0.03."], "outcome": "The top is a saddle that was converged on DFT's forces, with a negative curvature along its mode. DFT relaxations from its two sides gave the structures before and after it. Those could stop at 0.05 eV/Å, so either may be a shelf and no true minimum.", "top_above_the_reactants_eV": {"rev-vdW-DF2": 1.39, "r²SCAN+rVV10": 1.4, "optB88-vdW": 1.37, "RPBE": 1.44, "range": "0.07 eV, 5% of their mean size (0.03 eV without RPBE)"}, "reaction_energy_eV": {"rev-vdW-DF2": -0.23, "r²SCAN+rVV10": -0.49, "optB88-vdW": -0.38, "RPBE": -0.37, "range": "0.26 eV, 71% of their mean size (0.26 eV without RPBE)", "signs": "agree"}, "rates": {"about": "By transition-state theory, at kT/h over the highest in free energy of the top and the two sides, with no tunnelling, diffusion or count of equivalent paths. Where two fragments meet, a constant is per site, and is to be multiplied by both coverages. The adsorbate's atoms vibrate harmonically on a rigid slab, with imaginary modes and those under 50 cm⁻¹ raised to that, which understates the entropy of what is loosely bound.", "°C": [200, 300, 400], "forward": {"rev-vdW-DF2_zero_point_change_to_the_top_eV": -0.19, "rev-vdW-DF2_prefactor_over_the_top_at_300_°C_per_s": "6.1e+12", "log10_rate_constant_per_s": {"rev-vdW-DF2": [-0.1, 2.2, 3.8], "r²SCAN+rVV10": [-0.2, 2.1, 3.8], "optB88-vdW": [0.1, 2.4, 4.0], "RPBE": [-0.6, 1.8, 3.4], "range": [0.7, 0.6, 0.6], "range_without_RPBE": [0.3, 0.3, 0.2]}}, "backward": {"rev-vdW-DF2_zero_point_change_to_the_top_eV": 0.0, "rev-vdW-DF2_prefactor_over_the_top_at_300_°C_per_s": "5.2e+12", "log10_rate_constant_per_s": {"rev-vdW-DF2": [-4.5, -1.5, 0.6], "r²SCAN+rVV10": [-7.4, -3.9, -1.4], "optB88-vdW": [-6.0, -2.7, -0.4], "RPBE": [-6.6, -3.2, -0.9], "range": [2.9, 2.4, 2.0], "range_without_RPBE": [2.9, 2.4, 2.0]}}}, "in_rev-vdW-DF2": {"apart": {"Hf(NH2)Cl3*": "Hf to 4 Hf and 1 N; Cl to 1 Hf (×3); N to 1 Hf", "Hf(NH)Cl3*": "Hf to 4 Hf and 1 N; Cl to 1 Hf (×3); N to 1 Hf", "H*": "H to 1 Hf"}, "along_the_path": {"before": {"eV_against_the_top_on_the_structures_mesh": -1.35, "parting_N5–H7_Å": 1.02, "bonded": "Hf to 4 Hf and 1 N; Cl to 1 Hf (×3); N to 1 Hf"}, "top": {"eV_against_the_top_on_the_structures_mesh": 0.0, "parting_N5–H7_Å": 1.48, "bonded": "Hf to 4 Hf and 1 N; Cl to 1 Hf (×3); N to 1 Hf; H to 1 Hf"}, "after": {"eV_against_the_top_on_the_structures_mesh": -1.56, "parting_N5–H7_Å": 3.36, "bonded": "Hf to 4 Hf and 1 N; Cl to 1 Hf (×3); N to 1 Hf; H to 1 Hf"}}, "at_the_top": {"bonds_to_the_slab_Å": {"Hf1–N(s)": [2.1], "Hf1–Hf(s)": [3.05, 3.14, 3.26, 3.3], "Cl2–Hf(s)": [2.61], "Cl3–Hf(s)": [2.62], "Cl4–Hf(s)": [2.62], "N5–Hf(s)": [2.2], "H7–Hf(s)": [2.05]}, "own_bonds_Å": {"Hf1–Cl2": 2.53, "Hf1–Cl3": 2.59, "Hf1–Cl4": 2.51, "Hf1–N5": 2.04, "N5–H6": 1.02}, "bader_charge_e": -1.22, "bader_charges_e": {"Hf1": 1.98, "Cl2": -0.71, "Cl3": -0.73, "Cl4": -0.71, "N5": -1.31, "H6": 0.36, "H7": -0.12}, "work_function_eV": {"clean": 2.87, "with_it": 3.54}, "d_band_centre_of_the_bonded_atoms_when_clean_eV": 1.44, "largest_move_of_a_slab_atom_Å": 0.25, "wavenumbers_cm-1": "1368i 64 73 81 119 131 166 170 181 191 238 247 268 276 381 484 592 733 926 1235 3432", "structure_Å": "Hf1 0.00 0.00 2.16; Cl2 -2.27 1.04 2.58; Cl3 -1.22 -2.24 2.59; Cl4 2.13 -1.26 2.57; N5 0.93 1.81 2.27; H6 0.92 2.57 2.95; H7 2.22 2.26 1.69; Hf(s) 1.94 -1.12 -0.04; Hf(s) -1.20 -2.16 -0.03; Hf(s) 0.97 2.01 0.08; Hf(s) -2.22 0.96 -0.03; N(s) -0.14 -0.06 0.06"}}, "run_times": ["a search for a fragment's poses with the learned potential PET-MAD (87 atoms): 464 s on 16 vCPUs (Intel Xeon).", "a search for a step's saddles with the learned potential PET-MAD (87 atoms): 308 s on 16 vCPUs (AMD EPYC).", "rev-vdW-DF2 search for a saddle and its ends in our DFT code, with the learned potential PET-MAD choosing the steps (87 atoms): 2,452 s on 16 vCPUs (Intel Xeon).", "rev-vdW-DF2 relaxation of a slab in our DFT code (80 atoms): 41 s on 16 vCPUs (AMD EPYC).", "rev-vdW-DF2 single point on a slab in our DFT code, with a search for lower electronic states, 3 runs (80 to 87 atoms): 50 to 641 s each on 16 vCPUs (AMD EPYC, Intel Xeon).", "r²SCAN+rVV10 single point on a slab in our DFT code, with a search for lower electronic states, 2 runs (80 to 87 atoms): 185 to 285 s each on 16 vCPUs (AMD EPYC).", "optB88-vdW single point on a slab in our DFT code, with a search for lower electronic states, 2 runs (80 to 87 atoms): 68 to 165 s each on 16 vCPUs (AMD EPYC).", "RPBE single point on a slab in our DFT code, with a search for lower electronic states, 2 runs (80 to 87 atoms): 60 to 69 s each on 16 vCPUs (AMD EPYC).", "searches for saddles and their ends with a learned potential, and not DFT (87 atoms): 17 s on one shared H100.", "rev-vdW-DF2 force constants of an adsorbate by finite differences in our DFT code, 2 runs (87 atoms): 339 to 590 s each on 16 vCPUs (AMD EPYC)."]}